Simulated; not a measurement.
{"formula": "C26H46O4", "space_group": "P-1", "property": "band gap under pressure", "method": {"name": "r²SCAN+rVV10, from cells of slightly less and more volume with the shape and atoms relaxed, at 0 K", "program": "dft", "known_error": "In our tests of r²SCAN on nine mostly stiff crystals without moments, the gap's dE/d ln V was on average 1.0 eV from the measured one and its dE/dP 7 meV per GPa, though a soft crystal's error per GPa can be many times that."}, "notes": ["Its molecules, chains or layers are only weakly bound to one another, so the modulus, and any slope per GPa, is rough.", "The remaining notes are on the crystal's structure and ground state.", "In a crystal of molecules, the gap in r²SCAN+rVV10 was typically 35 to 45% narrower than by G₀W₀ in our tests."], "caution": "Some of these results are doubtful; see the notes after them.", "structure": {"cell": {"a": 6.396, "b": 8.581, "c": 11.227, "alpha": 106.98, "beta": 91.86, "gamma": 95.55}, "sites": [["C", "2i", 0.01, 0.4268, 0.301], ["C", "2i", 0.015, 0.2431, 0.8689], ["C", "2i", 0.1488, 0.1929, 0.9633], ["C", "2i", 0.1832, 0.8751, 0.1797], ["C", "2i", 0.1938, 0.6808, 0.7474], ["C", "2i", 0.2924, 0.1998, 0.531], ["C", "2i", 0.3069, 0.4305, 0.4374], ["C", "2i", 0.3114, -0.0004, 0.6326], ["C", "2i", 0.3205, 0.6254, 0.8415], ["C", "2i", 0.3484, 0.3089, 0.0128], ["C", "2i", 0.4013, 0.3557, 0.5172], ["C", "2i", 0.4054, 0.5738, 0.4204], ["C", "2i", 0.4776, 0.2606, 0.11], ["H", "2i", 0.0185, 0.449, 0.6454], ["H", "2i", 0.028, 0.6331, 0.0877], ["H", "2i", 0.0541, 0.1837, 0.0413], ["H", "2i", 0.1078, 0.4358, 0.2242], ["H", "2i", 0.1106, 0.2526, 0.7916], ["H", "2i", 0.1442, 0.9995, 0.2241], ["H", "2i", 0.1276, 0.2145, 0.5536], ["H", "2i", 0.1565, 0.8061, 0.7906], ["H", "2i", 0.1466, 0.0027, 0.6565], ["H", "2i", 0.1915, 0.0688, 0.9201], ["H", "2i", 0.2253, 0.6209, 0.9202], ["H", "2i", 0.2775, 0.8385, 0.2478], ["H", "2i", 0.2823, 0.8815, 0.1033], ["H", "2i", 0.2881, 0.6835, 0.6683], ["H", "2i", 0.2849, 0.1016, 0.4415], ["H", "2i", 0.3187, 0.903, 0.5443], ["H", "2i", 0.3076, 0.4342, 0.0533], ["H", "2i", 0.335, 0.6328, 0.3586], ["H", "2i", 0.359, 0.5003, 0.7988], ["H", "2i", 0.4029, 0.9721, 0.706], ["H", "2i", 0.3818, 0.257, 0.1887], ["H", "2i", 0.4447, 0.3136, 0.9346], ["H", "2i", 0.4829, 0.8651, 0.9303], ["O", "2i", 0.118, 0.3529, 0.38], ["O", "2i", 0.4003, 0.1533, 0.6245]], "relaxed_in": "r²SCAN+rVV10", "starting_structure": "a measured one from the Crystallography Open Database"}, "values": {"gap_slope_with_pressure_meV_per_GPa": -50.8, "gap_slope_with_log_volume_eV": 0.62, "least_direct_gap_slope_with_log_volume_eV": 0.38, "hydrostatic_bulk_modulus_GPa": 12.3}, "ground_state": {"method": "r²SCAN+rVV10", "program": "dft", "energy_above_hull_meV_per_atom": 111, "band_gap_eV": 3.71, "magnetic_order": "none"}, "notes_on_the_results": {"notes": ["With 2% less and more volume (steps of 0.02 in ln V), and the shape and atoms relaxed, the pressure changes by +0.27 and −0.22 GPa, which is a bulk modulus of 12.3 GPa. Each 1% of volume changes a by 0.25%, b by 0.40% and c by 0.32%, and the angles too.", "The r²SCAN+rVV10 gap changes by −13 meV when squeezed and by +12 meV when stretched, so dE/d ln V is 0.62 eV and dE/dP is −50.8 meV per GPa.", "The least direct gap changes by −8 meV when squeezed and by +7 meV when stretched, so its dE/d ln V is 0.38 eV and its dE/dP is −30.7 meV per GPa.", "A slope of under 1 eV in the volume is within the method's error, so even its sign is unsure.", "The remaining notes are on the crystal's structure and ground state.", "Its volume ends 10% smaller than in the measured structure from which it began. The calculation leaves out thermal and zero-point expansion."]}, "run_times": {"this_property": ["r²SCAN+rVV10 relaxation in a fixed cell, 11 runs (76 atoms, 72 k-points): from 39 s (1 step) to 2.7 min (8 steps) on 16 vCPUs, summing to 15 min.", "r²SCAN+rVV10 single point with band energies, 3 runs (76 atoms, 24 k-points, bands at 45 k-points): 27 to 33 s each on 16 vCPUs (Intel Xeon), summing to 88 s.", "Together these used 4.5 vCPU-hours."]}}